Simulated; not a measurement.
{"formula": "Cs3Na2PuBr9", "space_group": "P-3m1", "property": "effective masses", "method": {"name": "r²SCAN+rVV10 without spin–orbit coupling or phonons, as the bare bands' conductivity masses, averaged over each edge's carriers at 300 K", "program": "The DFT code and BoltzTraP2 26.3.1", "known_error": "We have no test on magnets or on bands as narrow as its electrons', whose masses depend strongly on the functional, and whose real carriers often hop as small polarons."}, "notes": ["A carrier's mass is the harmonic mean over directions.", "The distance to the next band is the least at one k-point, among the states within 0.1 eV of the edge.", "The masses are averaged over magnetic domains.", "Spin–orbit coupling splits a degenerate valence top, and can make the holes' density-of-states mass lighter.", "The moments are held in their order, which a real crystal may have lost at 300 K. Another order, even of nearly the same energy, can halve or double a heavy mass.", "Values are capped at 50 mₑ. A heavier mass is only rough, and the interpolation's noise can make it far too light.", "In reality an actinide's 5f bands are much changed by spin–orbit coupling and by correlation, which are left out, so the figures for any edge that is made of them are only a rough guide.", "The remaining notes are on the crystal's structure and ground state.", "A partly filled 5f shell has several states in r²SCAN, and a calculation can end in one that is up to 0.1 eV per atom above the lowest, with another gap and another ranking of the magnetic orders.", "r²SCAN puts the filled 5f levels of plutonium too high and the empty ones too low, so the real gap may be much wider than r²SCAN's, as it was by 1.5 to 2 eV in our tests of three dioxides.", "The ground state's two gaps alone don't show whether spin–orbit coupling has inverted the bands.", "r²SCAN+rVV10 can choose the wrong magnetic order, or give one to a crystal that really has none."], "caution": "Some of these results are doubtful; see the notes after them.", "values": {"electron_mass_mₑ": "over 50", "electron_masses_by_direction_mₑ": {"in the ab plane": "over 50", "along c": 49}, "electron_density_of_states_mass_mₑ": 9.6, "effective_density_of_conduction_states_at_300_K_per_cm3": 7.5e+20, "distance_to_the_next_conduction_band_of_its_spin_eV": 0.2, "hole_mass_mₑ": 2.9, "hole_masses_by_direction_mₑ": {"in the ab plane": 1.9, "along c": "over 50"}, "hole_density_of_states_mass_mₑ": 8.1, "effective_density_of_valence_states_at_300_K_per_cm3": 5.8e+20, "distance_to_the_next_valence_band_of_its_spin_eV": 0.0}, "structure": {"cell": {"a": 7.929, "c": 9.895}, "sites": [["Cs", "1a", 0, 0, 0], ["Cs", "2d", "1/3", "2/3", 0.2844], ["Na", "2d", "1/3", "2/3", 0.8484], ["Pu", "1b", 0, 0, 0.5], ["Br", "3e", 0.5, 0, 0], ["Br", "6i", 0.1628, 0.8372, 0.6617]], "relaxed_in": "r²SCAN+rVV10", "starting_structure": "a calculated one from the Alexandria database"}, "ground_state": {"method": "r²SCAN+rVV10", "program": "dft", "energy_above_hull_meV_per_atom": 46, "magnetic_order": "antiferromagnetic", "kind_of_order_is_decided_in_this_method": false}, "notes_on_the_results": {"notes": ["Electrons: 110 mₑ in the ab plane and 48.8 along c, with a harmonic mean of 77. Their density-of-states mass, with all bands and valleys, is 9.62 mₑ. At the edge's own wavevector, the next band of its spin lies 0.29 eV higher. Among the states within 0.1 eV of the edge, that vertical distance falls to about 0.20 eV.", "Holes: 1.95 mₑ in the ab plane and over 350 along c, with a harmonic mean of 2.91. Their density-of-states mass, with all bands and valleys, is 8.10 mₑ. Two bands of one spin meet at the edge, to within 5 meV.", "The gap of these bands, 0.14 eV, is well under HSE06's, 0.96, so their edges may be other states than the real ones, or have other shapes.", "The magnetic cell is twice as large as the crystal's primitive cell. That folds the bands, so the next band can be the same one, brought from another wavevector.", "The remaining notes are on the crystal's structure and ground state.", "The ground state's moments on plutonium are the spins alone, without the orbital moments that spin–orbit coupling brings. The real moments on plutonium, and their order, may be quite different, or they may vanish.", "The magnetic order is undecided, since the lowest states are too close to rank with confidence. The spins lie 7.9 Å or more apart and hardly couple, so they would be paramagnetic at all but the lowest temperatures."]}, "run_times": {"this_property": ["r²SCAN+rVV10 single point with band energies, 7 runs (30 atoms, 72 k-points, spin-polarised): from 3.8 min (bands at 1 k-point) to 14 min (bands at 320 k-points) on 16 vCPUs, summing to 58 min.", "BoltzTraP2, band interpolation and Boltzmann transport (30 atoms, 18 bands, 653 irreducible k-points): 14 s on 4 vCPUs (AMD EPYC).", "Together these used 15 vCPU-hours."]}}